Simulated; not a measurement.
{"material": "amorphous In₃₈Al₂₃Si₂₀Sn₁₉ oxide", "nominal_atomic_percent": {"Al": 8.53, "In": 14.1, "O": 62.89, "Si": 7.42, "Sn": 7.05}, "how_its_cells_were_made": "The learned potential PET-MAD-S 1.6 cooled 6 melts of about 99 atoms (starting temperature 3000 to 4000 K) at 65 to 87 K/ps, with its pressure corrected to DFT's, to 45% of their starting temperature, and then to 300 K in a few ps. VASP, in r²SCAN+rVV10 without spin, then relaxed each glass's atoms and volume at 0 K. Springs kept the hot anions from pairing. So fast a quench leaves more disorder than a real glass has, and the composition may really crystallise or unmix.", "cell": "Number 3 of 6. One cell's values scatter about the glass's.", "atoms_in_the_cell": {"Al": 9, "In": 13, "O": 61, "Si": 7, "Sn": 7}, "structure": {"method": "A learned potential's quench, last relaxed in r²SCAN+rVV10 by our DFT code.", "cubic_cell_side_angstrom": 10.614, "positions_angstrom": {"Al": [[3.41, 3.21, 0.94], [9.47, 7.53, 9.96], [4.36, 8.45, 6.74], [9.31, 10.13, 8.77], [1.53, 3.41, 3.3], [4.62, 3.28, 6.64], [9.02, 10.52, 6.07], [8.01, 3.75, 2.24], [0.22, 1.1, 3.63]], "In": [[6.69, 8.49, 1.26], [1.11, 8.26, 7.61], [0.59, 6.01, 4.75], [2.56, 0.33, 5.64], [7.61, 3.08, 5.65], [9.97, 9.05, 3.31], [4.56, 2.03, 3.84], [7.48, 0.75, 3.06], [9.29, 5.0, 8.02], [0.02, 2.46, 0.27], [5.32, 5.75, 4.7], [5.16, 0.4, 0.37], [3.96, 7.82, 10.14]], "O": [[8.31, 2.57, 0.93], [6.75, 9.26, 3.13], [3.57, 1.67, 0.18], [5.65, 9.68, 6.69], [1.65, 1.98, 4.53], [1.36, 9.64, 1.37], [1.85, 6.64, 6.29], [3.19, 3.09, 2.67], [0.49, 2.33, 2.31], [2.28, 8.9, 9.48], [10.0, 1.17, 5.28], [8.04, 2.77, 3.67], [5.66, 6.73, 0.57], [4.37, 5.88, 2.69], [1.86, 3.72, 0.25], [1.27, 4.29, 7.21], [1.58, 1.38, 7.27], [8.09, 0.21, 7.6], [0.01, 6.58, 0.56], [2.68, 6.52, 0.74], [8.31, 8.73, 9.24], [7.44, 10.6, 0.94], [8.86, 9.02, 5.07], [3.83, 4.95, 6.31], [10.29, 4.15, 9.65], [1.3, 0.78, 9.94], [7.38, 5.08, 6.55], [2.5, 7.64, 3.25], [8.1, 6.25, 9.3], [6.63, 4.79, 2.21], [7.3, 6.67, 4.42], [9.51, 0.28, 2.71], [4.81, 7.42, 8.14], [3.72, 3.24, 8.2], [8.59, 7.56, 1.2], [5.7, 1.5, 2.22], [4.21, 9.27, 1.27], [0.04, 6.77, 8.71], [5.85, 8.97, 9.97], [4.64, 4.31, 0.5], [10.29, 9.76, 7.31], [9.28, 1.01, 9.84], [6.25, 2.6, 7.17], [0.34, 4.0, 4.59], [10.43, 9.2, 9.98], [9.59, 6.28, 6.08], [7.32, 0.43, 5.17], [10.23, 7.06, 3.19], [9.31, 4.88, 2.09], [1.15, 10.09, 3.95], [7.4, 7.68, 6.75], [2.66, 5.95, 8.69], [9.3, 3.2, 6.95], [4.97, 7.73, 5.22], [4.1, 1.76, 5.86], [5.53, 3.71, 4.91], [6.6, 1.44, 9.69], [1.76, 5.23, 2.96], [3.86, 10.55, 3.98], [2.77, 9.16, 6.68], [4.39, 0.3, 8.67]], "Si": [[8.0, 6.41, 5.86], [7.9, 1.27, 0.03], [2.49, 5.35, 7.17], [9.6, 6.4, 1.82], [1.26, 9.81, 10.39], [5.39, 5.36, 1.41], [2.78, 6.33, 2.36]], "Sn": [[0.47, 2.71, 6.19], [2.89, 1.61, 8.84], [1.24, 5.43, 10.01], [6.77, 7.64, 8.67], [6.75, 8.93, 5.07], [6.14, 0.74, 7.75], [2.81, 9.51, 2.72]]}}, "density": {"method": "The volume that VASP's r²SCAN+rVV10 gave after the learned potential's quench.", "known_error": "It was 4% from the measured density (root mean square) in 45 oxide glasses and dense films.", "g_per_cm3": 5.19}, "thermal_conductivity": {"method": "Calculated by the harmonic theory of Allen and Feldman, in r²SCAN+rVV10 without spin, by our plane-wave PAW DFT code. That relaxed the cell's atoms again at its volume, to 0.003 eV/Å, and found its force constants by perturbation theory, at 500 eV and Γ. They were interpolated to 4×4×4 wavevectors, with the long-ranged forces of the Born charges. A mode's diffusivity sums its couplings to the others by the heat flux, and we gave that sum's delta function a Gaussian's standard deviation of 1.3 meV, which is four spacings of the lower half of the modes. The modes have Bose–Einstein statistics, and the structure is frozen at every temperature. Anharmonicity, the long free paths of sound waves, any electrons' heat and a film's interfaces are left out.", "known_error": "It usually reads low, and it failed its check on films. For about 55 bulk oxide glasses at room temperature, it gave a median 0.8 of the measured value, and 0.65 to 1.1 for eight in ten. About a quarter of those were measured as diffusivities, which we multiplied by our own heat capacities. For 19 oxide and nitride films the median was 0.8 too, but that range was 0.5 to 1.6, and it predicted the changes between one laboratory's films no better than assuming none. In–Zn and In–Ga–Zn oxides read 0.45 to 0.75, and no oxide of Hf or Zr could be checked. Other temperatures are nearly unchecked, and the cold values can be much lower still, as Si₃N₄'s was at 100 K.", "at_300_k_w_per_m_k": 0.733, "along_x_y_and_z_at_300_k_w_per_m_k": [0.731, 0.743, 0.726], "by_temperature_w_per_m_k": {"100 K": 0.376, "150 K": 0.515, "200 K": 0.613, "250 K": 0.683, "300 K": 0.733, "400 K": 0.796, "500 K": 0.832, "600 K": 0.853}}, "dielectric_response": {"method": "Perturbation theory in r²SCAN+rVV10 by our DFT code, on a shifted 2×2×2 mesh, with the ions' part from the harmonic modes at Γ. One soft mode can dominate that part in a cell.", "known_error": "These weren't themselves checked against measurements. In 356 oxide cells both constants were a median 2% above those of a method in VASP, whose static constant erred by about 25% against measured oxides. That one was 1.6 to 1.8 times too high for five of nine films with much La or Zr, and only 0.4 to 0.6 of the four highest measured constants, those of Nb₂O₅, SrTa₂O₆, LaLuO₃ and a bismuth borate.", "electronic_dielectric_constant": 3.52, "static_dielectric_constant": 11.3, "mean_born_charges_e": {"Al": 2.84, "In": 3.28, "O": -1.94, "Si": 3.24, "Sn": 3.93}}, "run_times": ["r²SCAN+rVV10 relaxation, perturbation theory with a field and Allen–Feldman sums in our DFT code (97 atoms): 416 s on 16 vCPUs (AMD EPYC)."]}